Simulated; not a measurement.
{"formula": "Ni13Zn3", "space_group": "Amm2", "property": "magnetic ground state among collinear orders", "method": {"name": "r²SCAN", "program": "dft", "known_error": "On metals of V to Ni other than oxides and halides in our tests, it told rightly whether a magnet has a net moment or is an antiferromagnet in 82 of 96, made strong magnets' net moments 14% too large on average, and gave moments to 13 of 22 that have no magnetic order. Its competing phases and elements may have used any of our builds. Put on one zero, their energies agreed within 0.13 meV per atom in nine of ten, but about one magnetic run in fifty ended in another state."}, "notes": ["The moments are spins alone, and a site's is that within a sphere whose radius is about 0.4 of its atom's shortest bond.", "A label such as Ni1 counts that element's sites, in the structure's order.", "Moments that are too large can reverse the polarisation's sign, as they do in iron.", "In our tests r²SCAN made most magnetic metals' net moments too large, a few by over half. A weak moment can be several times too large, and even a large one may not be real."], "caution": "Some of these results are doubtful; see the notes after them.", "structure": {"cell": {"a": 7.078, "b": 6.962, "c": 7.079}, "sites": [["Ni", "2a", 0, 0, 0], ["Ni", "2a", 0, 0, 0.4892], ["Ni", "2b", 0.5, 0, 0.003], ["Ni", "4c", 0.2473, 0, 0.2439], ["Ni", "4d", 0, 0.2463, 0.2463], ["Ni", "4e", 0.5, 0.2492, 0.2431], ["Ni", "8f", 0.247, 0.2486, 0.9962], ["Zn", "2b", 0.5, 0, 0.488], ["Zn", "4c", 0.2463, 0, 0.7486]], "relaxed_in": "r²SCAN", "starting_structure": "a calculated one from the Alexandria database"}, "values": {"magnetic_order": "ferromagnetic", "kind_of_order_is_decided_in_this_method": true, "net_moment_μB_per_formula_unit": 7.25, "magnetisation_T": 0.48, "site_moments_μB": {"Ni1": 0.66, "Ni2": 0.73, "Ni3": 0.71, "Ni4": 0.78, "Ni5": 0.62, "Ni6": 0.48, "Ni7": 0.56}, "spin_polarisation_at_fermi_level_percent": -67, "list_of_orders": [{"order": "parallel spins", "energy_meV_per_magnetic_atom": 0}, {"order": "no moments", "energy_meV_per_magnetic_atom": 51}]}, "ground_state": {"method": "r²SCAN", "program": "dft", "energy_above_hull_meV_per_atom": 29}, "notes_on_the_results": {"notes": ["By their coarse meshes of k-points, the list's energies can be several meV off.", "The polarisation is averaged over about 0.1 eV, and is negative since it favours the minority spin.", "This is the lowest state found from 13 collinear starts. The list's distances and energies, per Ni, are from rougher runs with fewer k-points, on the structure relaxed from parallel spins. With the two compared states relaxed and with the full k-points, the best other state lies 49 meV per Ni higher."]}}